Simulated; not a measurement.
{"formula": "Pb4SnTeS4", "space_group": "R3m", "property": "spin–orbit splittings at the band edges", "method": {"name": "r²SCAN with spin–orbit coupling", "program": "dft", "known_error": "In our tests on 11 semiconductors with no atom heavier than tellurium, r²SCAN's split-off energies were typically 5% under the measured ones (in Carrier and Wei, arXiv:cond-mat/0403409), while its gaps are usually too narrow, and its spin splittings have had only one test against measurement (Sakano et al., arXiv:1205.3005)."}, "notes": ["The bands, and so the gap, were made self-consistent with spin–orbit coupling, with no atom moved.", "The ground state's gap with the coupling is from another run, whose band edges were sought in another way.", "Coordinates of k are in the reciprocal axes of the conventional cell.", "The remaining notes are on the crystal's structure and ground state.", "Without spin–orbit coupling, the gap in r²SCAN+rVV10 of a compound of Pb, Bi or Po can be far wider than the real one, as it is in PbTe and Bi₂Te₃.", "With spin–orbit coupling a gap in r²SCAN+rVV10 is usually too narrow, so it needn't be nearer the real one than the gap without."], "caution": "Some of these results are doubtful; see the notes after them.", "structure": {"cell": {"a": 4.259, "c": 52.004}, "sites": [["Pb", "3a", 0, 0, 0], ["Pb", "3a", 0, 0, 0.1942], ["Pb", "3a", 0, 0, 0.398], ["Pb", "3a", 0, 0, 0.7962], ["Sn", "3a", 0, 0, 0.5901], ["Te", "3a", 0, 0, 0.2938], ["S", "3a", 0, 0, 0.097], ["S", "3a", 0, 0, 0.4953], ["S", "3a", 0, 0, 0.6988], ["S", "3a", 0, 0, 0.8936]], "relaxed_in": "r²SCAN+rVV10", "starting_structure": "a calculated one from the Materials Project"}, "values": {"r²SCAN_gap_without_the_coupling_eV": 0.49, "r²SCAN_gap_with_the_coupling_eV": 0.07, "valence_top_at": "near k = (0.5, 0, 0.44)", "conduction_bottom_at": "near k = (0.5, 0, 0.44)", "valence_spin_splitting_meV": 22, "valence_spin_splitting_coefficient_α_eV_Å": 1.6, "conduction_spin_splitting_meV": 24, "conduction_spin_splitting_coefficient_α_eV_Å": 1.8}, "ground_state": {"method": "r²SCAN+rVV10", "program": "dft", "energy_above_hull_meV_per_atom": 28, "magnetic_order": "none"}, "notes_on_the_results": {"notes": ["In so narrow a gap the coupling may have inverted the bands, which this calculation doesn't check.", "r²SCAN's gap with the coupling, 0.07 eV, is well under HSE06's with spin–orbit coupling, 0.20, which can make the spin splittings many times too large.", "Without the coupling, the conduction edge at the zone-boundary point k = (0.5, 0, 0.5) has three levels within 1.29 eV. With it, the second pair of levels there lies 1.40 eV higher than the first, and the third 1.89 eV higher. The closest fit to one threefold level has a split-off energy of 1.13 eV. That doesn't count as a value, since levels so far apart may be unrelated, and fit by chance.", "Without the coupling, the valence edge isn't a threefold level that lies clear of the other bands, so it gets no split-off energy.", "Spins at the valence edge: the band's two branches lie 22 meV apart. The edge lies 0.008 Å⁻¹ from the zone-boundary point k = (0.5, 0, 0.5), where time reversal makes them meet, and 5.1 meV higher than the band there. Near that point they part by 2αk, with a linear coefficient α of 1.59 eV Å along [3 1 2], 1.52 along [0 1 0], and next to nothing at right angles to both. The spins circle round the point at right angles to k, in Rashba's pattern. Their component along any one axis makes up at most 53% of their squared length, with each direction of k weighted by its splitting squared. The points that are equivalent to it, or nearly, have other axes, and over them all the share is 47%. Rashba's pattern makes up 100% of the spins' squared length, with the same weights.", "Spins at the conduction edge: the band's two branches lie 24 meV apart. The edge lies 0.008 Å⁻¹ from the zone-boundary point k = (0.5, 0, 0.5), where time reversal makes them meet, and 6.8 meV lower than the band there. Near that point they part by 2αk, with a linear coefficient α of 1.78 eV Å roughly across [2 1 0] and next to nothing along it. The spins circle round the point at right angles to k, in Rashba's pattern. Their component along any one axis makes up at most 52% of their squared length, with each direction of k weighted by its splitting squared. The points that are equivalent to it, or nearly, have other axes, and over them all the share is 37%. Rashba's pattern makes up 96% of the spins' squared length, with the same weights."]}, "run_times": {"this_property": ["r²SCAN single point, 2 runs (10 atoms): 11 s (49 k-points) and 31 s (169 k-points) on 4 vCPUs.", "r²SCAN single point with band energies, 2 runs (10 atoms, 100 k-points): 24 s (bands at 36 k-points) and 29 s (bands at 56 k-points) on 4 vCPUs (Intel Xeon 6975P-C).", "r²SCAN+SOC single point with band energies (10 atoms, 64 k-points, with a search for the band edges over many further k-points): 40 s on 16 vCPUs (Intel Xeon).", "Together these used 17 vCPU-minutes."]}}